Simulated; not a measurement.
{"formula": "Pd2AuZn5", "space_group": "I4/mmm", "property": "plasma frequency and Fermi velocity", "method": {"name": "r²SCAN", "program": "The DFT code and BoltzTraP2 26.3.1", "known_error": "In our tests on 28 metals, its plasma frequencies missed the measured ones by 13% in the median and were mostly too high, most of all in the magnets Fe and FeSn, at 1.7 and 2.6 times the measured."}, "notes": ["BoltzTraP2 interpolated the bands from 1066 irreducible k-points. The sums over the Fermi surface are at 300 K, without spin–orbit coupling. The plasma frequency is Drude's, unscreened. All electrons are taken to have one mean free path λ, which isn't calculated. Correlations that make electrons heavier are left out."], "values": {"plasma_frequency_eV": 6.92, "rms_fermi_velocity_1e5_m_per_s": 9.63, "resistivity_times_mean_free_path_1e-16_ohm_m2": 10.8, "lowest_plasma_frequency_eV": 6.44, "highest_plasma_frequency_eV": 7.14, "resistivity_times_mean_free_path_along_best_axis_1e-16_ohm_m2": 9.96, "resistivity_times_mean_free_path_along_worst_axis_1e-16_ohm_m2": 12.9}, "structure": {"cell": {"a": 4.085, "c": 13.89}, "sites": [["Pd", "4e", 0, 0, 0.2507], ["Au", "2a", 0, 0, 0], ["Zn", "2b", 0, 0, 0.5], ["Zn", "8g", 0, 0.5, 0.131]], "relaxed_in": "r²SCAN", "starting_structure": "a calculated one from the Alexandria database"}, "ground_state": {"method": "r²SCAN", "program": "dft", "energy_above_hull_meV_per_atom": 36, "magnetic_order": "none"}, "notes_on_the_results": {"notes": ["The plasma frequency is 7.14 eV in the ab plane and 6.44 along c, with a root mean square of 6.92. On their own k-mesh, these sums have 0.29 states per eV and atom at the Fermi level.", "The resistivity times λ is 9.96 × 10⁻¹⁶ Ω m² in the ab plane and 12.9 along c, with a harmonic mean of 10.8."]}, "run_times": {"this_property": ["r²SCAN single point with band energies, 2 runs (8 atoms, 400 k-points): 14 s (bands at 87 k-points) and 24 s (bands at 161 k-points) on 4 vCPUs (AMD EPYC).", "r²SCAN single point with band energies, 5 runs (8 atoms, 400 k-points): from 9 s (bands at 525 k-points) to 18 s (bands at 1,066 k-points) on 16 vCPUs (AMD EPYC), summing to 65 s.", "BoltzTraP2, band interpolation and Boltzmann transport, 4 runs (8 atoms, 5 bands): from 8 s (161 irreducible k-points) to 20 s (1,066 irreducible k-points) on 4 vCPUs (AMD EPYC), summing to 50 s.", "Together these used 23 vCPU-minutes."]}}